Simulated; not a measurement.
{"formula": "Mn4CoGaN2", "space_group": "P-6m2", "property": "magnetic moments under pressure", "method": {"name": "r²SCAN, from cells of slightly less and more volume with the shape and atoms relaxed, at 0 K", "program": "dft", "known_error": "In our tests of r²SCAN on three strongly magnetic metals, the net moment's fall with pressure was within 12% of the measured one in two of them, but three times too small in YFe₂, and in 29 crystals whose d ln m/d ln V was 1 or more, another meta-GGA found no magnetic order in half, and typically differed by a factor of two in the rest."}, "notes": ["r²SCAN can give V, Cr or Mn moments that are too large, or that the real metal lacks, and may then make it far too soft. In one test, on ten metals in which a third or more of the atoms were of those elements and had at least 1 μB, three bulk moduli were 24 to 43% below the measured ones, and the rest within 18%.", "The remaining notes are on the crystal's structure and ground state.", "r²SCAN can give a metal moments that are too large, or that the real one lacks, and can choose the wrong order.", "r²SCAN's large moments on Mn made several metals' volumes over 5% too large in our tests."], "caution": "The crystal's structure or ground state is in some doubt; see the notes after the results.", "values": {"log_moment_slope_with_log_volume": 0.98, "hydrostatic_bulk_modulus_GPa": 104}, "structure": {"cell": {"a": 2.87, "c": 12.8}, "sites": [["Mn", "2g", 0, 0, 0.3338], ["Mn", "2h", "1/3", "2/3", 0.1519], ["Co", "1a", 0, 0, 0], ["Ga", "1d", "1/3", "2/3", 0.5], ["N", "2i", "2/3", "1/3", 0.2446]], "relaxed_in": "r²SCAN", "starting_structure": "a calculated one from the Open Quantum Materials Database"}, "ground_state": {"method": "r²SCAN", "program": "dft", "energy_above_hull_meV_per_atom": 148, "magnetic_order": "antiferromagnetic"}, "notes_on_the_results": {"notes": ["With 2% less and more volume (steps of 0.02 in ln V), and the shape and atoms relaxed, in the same magnetic order, the pressure changes by +2.15 and −2.02 GPa, which is a bulk modulus of 104 GPa. Each 1% of volume changes a by 0.36% and c by 0.28%.", "The integral of the spin density's size, which is 2.02 μB per atom, changes by −2.05% when squeezed and by +1.89% when stretched, so d ln m/d ln V is 0.98.", "The remaining notes are on the crystal's structure and ground state.", "In its magnetic order, a distortion shifts atoms by up to 0.08 Å, which is averaged out in the structure that is given."]}, "run_times": {"this_property": ["r²SCAN relaxation in a fixed cell, 6 runs (16 atoms, 504 k-points, spin-polarised): from 37 s (4 steps) to 1.9 min (6 steps) on 16 vCPUs, summing to 8.3 min."]}}